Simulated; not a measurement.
{"material": "amorphous Al₁₃Te₈₇ oxide", "family": "optical oxide films and glasses", "design": {"base": "Te", "second": "Al", "second_percent": 13, "third": null, "third_percent": 0, "fourth": null, "fourth_percent": 0}, "nominal_atomic_percent": {"Al": 4.43, "O": 65.93, "Te": 29.64}, "method": "One cell of this glass, which learned potentials quenched from the melt and DFT then relaxed. One cell's values scatter about the glass's. Springs kept the hot anions from pairing. So fast a quench leaves more disorder than a real glass has, and the composition may really crystallise or unmix. VASP then calculated the cells in r²SCAN+rVV10 at one k-point, without spin. A cell counts as relaxed if no force is over 0.15 eV/Å. A learned potential proposes how the ions follow a strain or a field, and directions in which it slides are pinned. That can leave one cell's modulus a fifth too high. The moduli are Voigt's averages, an upper bound. Neighbours are counted within 1.32 times the cation's usual distance to its three nearest anions, and their means are over the cations. The mean bond length averages each kind of bond's median. The formation energy is from the elements' crystals and molecules, whose runs had their own cutoff and k-meshes, with no correction. The electrons' responses are plain r²SCAN's. The spectrum is of independent electrons on a finer mesh, with the empty bands raised by HSE06's shift. Tauc's line is fitted where α is 30,000 to 200,000 per cm, and no gap is given where it ends well below the cells' lowest transitions. The index is at 633 nm, from ε∞ in a finite field, with that spectrum's dispersion.", "check_against_measurements": {"summary": "Against measurements on dense films and bulk glasses of oxides and oxynitrides, this method's mean error, and its root-mean-square error in a change, were: density 1% low and 5% (45 cases); Young's modulus 18% low and 21% (29 cases); index 1% high and 3% (34 cases); dielectric constant κ 3% low and 37% (76 cases); Tauc gap 13% low and 23% (31 cases, and 1 with no value). Over amorphous materials of all sorts, they were 1% high and 2% for 50 bond lengths, and 1% high and 13% for 53 coordination numbers. No formation energy or thermal conductivity was compared.", "properties": {"density": {"bar": "met", "least_change_taken_as_resolved": "12%"}, "Young's modulus": {"bar": "missed, with an error in a change of 21% (23% among films), against a bar of 11% and 64% for predicting no change", "least_change_taken_as_resolved": "26%"}, "refractive index": {"bar": "missed, with an error in a change of 4.1% among films, against a bar of 3.5% and 19% for predicting no change", "least_change_taken_as_resolved": "7%"}, "dielectric constant κ": {"bar": "missed, with an error in a change of 37% (45% among films), against a bar of 15% and 90% for predicting no change", "least_change_taken_as_resolved": "57%"}, "Tauc gap": {"bar": "missed, with an error in a change of 23%, against a bar of 9% and 39% for predicting no change", "least_change_taken_as_resolved": "26%"}, "mean bond length": {"bar": "missed, with an error in a change of 2.7% among films, against a bar of 2% and 22% for predicting no change", "least_change_taken_as_resolved": "4%"}, "mean coordination number": {"bar": "missed, with an error in a change of 13% (15% among films), against a bar of 10% and 69% for predicting no change", "least_change_taken_as_resolved": "17%"}}}, "atoms_in_the_cell": {"Al": 4, "O": 66, "Te": 30}, "density_g_per_cm3": 5.242, "youngs_modulus_gpa": 37.45, "mean_coordination": 3.971, "mean_bond_length_angstrom": 1.92, "formation_energy_ev_per_atom": -1.288, "static_dielectric_constant": 19.729, "refractive_index": 2.117, "tauc_gap_ev": 3.543, "bulk_modulus_gpa": 29.611, "shear_modulus_gpa": 14.524, "electronic_dielectric_constant": 4.225, "hse06_gap_between_levels_at_gamma_ev": 3.439, "failures": [], "structure_from_the_learned_potential": {"cubic_cell_side_angstrom": 11.443, "positions_angstrom": {"Al": [[5.944, 3.523, 10.975], [4.994, 4.664, 2.161], [4.653, 7.821, 6.568], [9.476, 2.213, 1.346]], "O": [[3.741, 4.945, 7.561], [2.182, 2.752, 0.495], [0.824, 9.713, 1.266], [10.616, 6.09, 7.37], [11.043, 8.977, 3.766], [5.798, 6.229, 8.235], [4.457, 10.054, 8.444], [3.558, 7.528, 7.926], [3.625, 3.185, 2.844], [6.615, 3.41, 8.509], [5.754, 3.469, 1.213], [4.897, 6.642, 5.318], [2.903, 0.43, 6.888], [7.26, 8.953, 1.899], [2.45, 5.148, 3.894], [7.343, 10.326, 8.5], [9.278, 5.273, 4.874], [1.029, 8.028, 6.764], [8.928, 10.734, 3.257], [11.209, 10.723, 9.957], [6.142, 8.653, 6.874], [10.66, 0.893, 1.057], [1.212, 10.471, 5.407], [4.633, 9.304, 1.189], [10.036, 0.797, 7.704], [0.145, 6.211, 4.738], [8.414, 7.967, 4.197], [7.874, 1.819, 6.444], [3.582, 9.085, 5.85], [8.696, 0.29, 10.745], [5.91, 6.236, 1.807], [4.4, 3.502, 10.111], [11.402, 3.381, 4.754], [2.903, 0.678, 2.475], [2.428, 9.229, 3.201], [9.426, 3.184, 11.32], [3.075, 3.098, 6.087], [1.197, 7.004, 2.318], [5.791, 11.008, 3.066], [5.898, 0.927, 8.248], [10.166, 6.311, 10.032], [0.02, 4.973, 0.617], [3.03, 1.029, 9.806], [9.405, 3.481, 8.576], [9.521, 3.102, 2.858], [1.005, 7.475, 11.113], [11.414, 1.893, 9.921], [4.507, 0.97, 0.595], [8.009, 6.751, 6.593], [6.751, 1.974, 10.609], [6.717, 5.103, 10.662], [9.735, 8.69, 7.777], [3.436, 5.239, 1.342], [8.693, 5.982, 1.162], [7.739, 10.535, 5.773], [8.94, 9.047, 10.508], [2.055, 3.235, 8.656], [7.891, 1.43, 1.655], [4.975, 7.789, 10.255], [4.278, 1.121, 4.715], [6.684, 4.544, 6.245], [5.569, 4.458, 3.829], [2.802, 9.593, 10.649], [1.485, 5.827, 8.691], [9.991, 0.933, 4.987], [0.582, 2.044, 6.85]], "Te": [[10.628, 3.738, 9.997], [4.674, 1.434, 2.793], [6.494, 5.778, 4.742], [9.162, 8.907, 2.796], [2.488, 1.45, 5.359], [8.198, 8.587, 8.846], [5.559, 9.163, 2.775], [10.219, 2.406, 6.241], [10.532, 4.574, 3.553], [4.05, 6.197, 9.141], [7.089, 6.589, 0.375], [3.86, 2.352, 8.716], [8.094, 0.516, 4.648], [9.726, 7.1, 5.826], [7.029, 0.502, 0.301], [0.22, 7.275, 8.473], [10.705, 6.655, 0.392], [0.281, 0.65, 8.54], [2.153, 8.323, 0.988], [7.635, 1.744, 8.39], [10.17, 10.712, 0.093], [5.913, 10.545, 7.095], [2.16, 9.719, 6.9], [2.601, 0.902, 0.375], [0.912, 10.316, 3.368], [1.806, 6.895, 4.157], [4.653, 9.659, 10.34], [2.122, 4.102, 2.042], [7.388, 5.165, 7.94], [1.959, 4.419, 7.142]]}}, "structure_relaxed_by_dft": {"cubic_cell_side_angstrom": 11.65, "positions_angstrom": {"Al": [[6.122, 3.651, 11.275], [5.267, 4.992, 2.11], [4.529, 8.088, 6.644], [9.418, 2.234, 1.371]], "O": [[3.909, 4.924, 7.782], [2.537, 2.608, 0.743], [0.938, 9.84, 1.22], [10.819, 6.124, 7.35], [11.25, 9.115, 3.616], [6.003, 6.303, 8.431], [4.606, 10.083, 8.466], [3.638, 7.561, 8.067], [3.453, 2.972, 3.38], [6.722, 3.427, 8.442], [5.937, 3.662, 1.309], [4.729, 6.773, 5.499], [2.792, 0.307, 6.964], [7.336, 9.302, 2.007], [2.299, 5.186, 4.013], [7.498, 10.209, 8.603], [9.322, 5.354, 4.905], [1.035, 8.074, 6.811], [9.157, 10.93, 3.524], [11.411, 11.167, 10.174], [6.125, 8.787, 6.689], [10.639, 0.957, 1.097], [1.074, 10.594, 5.388], [4.721, 9.706, 1.167], [10.384, 0.972, 7.928], [11.586, 6.375, 4.518], [8.664, 8.044, 4.135], [8.042, 1.823, 6.589], [3.43, 9.299, 5.986], [8.802, 0.358, 10.875], [6.008, 6.544, 1.628], [4.622, 3.646, 10.315], [11.416, 3.453, 4.778], [3.304, 0.511, 2.542], [2.437, 9.291, 3.277], [9.473, 3.301, 11.617], [3.268, 2.968, 6.343], [1.306, 7.073, 2.245], [5.912, 11.293, 3.212], [6.191, 0.801, 8.522], [10.131, 6.481, 10.347], [11.456, 5.144, 0.73], [3.434, 1.089, 10.13], [9.464, 3.656, 8.875], [9.447, 3.087, 2.93], [0.981, 7.545, 11.297], [11.594, 2.18, 10.192], [4.968, 1.15, 0.772], [8.177, 6.865, 6.685], [6.903, 2.131, 10.768], [6.925, 5.201, 10.875], [10.06, 8.792, 7.981], [3.569, 5.159, 1.608], [8.792, 6.197, 1.266], [8.003, 10.741, 5.991], [9.181, 9.309, 10.656], [2.259, 3.193, 8.844], [7.846, 1.363, 1.575], [5.149, 7.926, 10.345], [4.362, 0.975, 4.949], [6.642, 4.755, 6.257], [5.57, 4.828, 3.826], [2.84, 9.52, 10.644], [1.493, 5.802, 8.696], [10.221, 0.978, 5.223], [0.67, 2.257, 6.924]], "Te": [[10.637, 3.96, 10.309], [4.881, 1.442, 3.129], [6.378, 6.103, 4.893], [9.285, 9.179, 2.818], [2.566, 1.457, 5.484], [8.551, 8.604, 9.05], [5.59, 9.476, 2.762], [10.502, 2.493, 6.403], [10.501, 4.561, 3.538], [4.257, 6.287, 9.258], [7.308, 6.748, 0.275], [4.106, 2.432, 8.975], [8.342, 0.531, 4.874], [9.847, 7.128, 5.793], [7.006, 0.549, 0.134], [0.261, 7.286, 8.412], [10.829, 6.845, 0.429], [0.352, 0.903, 8.898], [2.168, 8.414, 0.861], [7.805, 1.8, 8.529], [10.246, 11.049, 0.025], [6.176, 10.618, 7.21], [1.978, 9.976, 6.919], [3.085, 0.842, 0.517], [0.961, 10.408, 3.301], [1.676, 6.973, 4.115], [4.678, 9.761, 10.359], [2.287, 4.011, 2.315], [7.496, 5.185, 7.936], [2.14, 4.385, 7.316]]}}, "run_times": ["melt and quench on the learned potential PET-MAD-S 1.6 (with VASP's single points, to correct its pressure), 6 runs (97 to 102 atoms): 5,020 to 8,030 s each on 4 vCPUs (AMD EPYC, Intel Xeon).", "r²SCAN+rVV10 relaxation in VASP, 6 runs (97 to 102 atoms): 309 to 1,465 s each on 16 vCPUs (AMD EPYC, Intel Xeon).", "r²SCAN response to a field in VASP, 4 runs (97 to 102 atoms): 992 to 2,359 s each on 16 vCPUs (AMD EPYC, Intel Xeon).", "r²SCAN+rVV10 force constants in VASP, 4 runs (97 to 102 atoms): 324 to 596 s each on 16 vCPUs (AMD EPYC, Intel Xeon).", "r²SCAN+rVV10 elastic constants in VASP, 6 runs (97 to 102 atoms): 440 to 1,053 s each on 16 vCPUs (AMD EPYC, Intel Xeon).", "HSE06 levels in VASP, 4 runs (97 to 102 atoms): 136 to 215 s each on 16 vCPUs (AMD EPYC, Intel Xeon).", "r²SCAN optical spectrum in VASP, 4 runs (97 to 102 atoms): 352 to 910 s each on 16 vCPUs (AMD EPYC, Intel Xeon)."]}